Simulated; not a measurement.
{"formula": "FeGa3", "space_group": "P4_2/mnm", "property": "spin–orbit splittings at the band edges", "method": {"name": "r²SCAN with spin–orbit coupling", "program": "dft", "known_error": "In our tests on 11 semiconductors with no atom heavier than tellurium, r²SCAN's split-off energies were typically 5% under the measured ones (in Carrier and Wei, arXiv:cond-mat/0403409), while its gaps are usually too narrow, and its spin splittings have had only one test against measurement (Sakano et al., arXiv:1205.3005)."}, "notes": ["The bands, and so the gap, were made self-consistent with spin–orbit coupling, with no atom moved.", "The crystal has an inversion, which with time reversal keeps every level twofold, so no band's spins are split.", "Coordinates of k are in the reciprocal axes of the conventional cell.", "The remaining notes are on the crystal's structure and ground state.", "In an intermetallic compound, boride, carbide or silicide of a transition metal, the gap in r²SCAN can be too wide as well as too narrow."], "structure": {"cell": {"a": 6.185, "c": 6.495}, "sites": [["Fe", "4f", 0.157, 0.157, 0], ["Ga", "4c", 0, 0.5, 0], ["Ga", "8j", 0.3447, 0.3447, 0.2637]], "relaxed_in": "r²SCAN", "starting_structure": "a measured one from the Crystallography Open Database"}, "values": {"r²SCAN_gap_without_the_coupling_eV": 0.61, "r²SCAN_gap_with_the_coupling_eV": 0.61, "valence_top_at": "near k = (0.42, 0.42, 0.5)", "conduction_bottom_at": "near k = (0, 0, 0.4)", "valence_spin_splitting_meV": 0, "valence_spin_splitting_coefficient_α_eV_Å": 0, "conduction_spin_splitting_meV": 0, "conduction_spin_splitting_coefficient_α_eV_Å": 0}, "ground_state": {"method": "r²SCAN", "program": "dft", "energy_above_hull_meV_per_atom": 0, "magnetic_order": "none"}, "notes_on_the_results": {"notes": ["Without the coupling, neither edge is a threefold level that lies clear of the other bands, so no split-off energy is given."]}, "run_times": {"this_property": ["r²SCAN+SOC single point with band energies (16 atoms, 54 k-points, with a search for the band edges): 3.3 min on 16 vCPUs (AMD EPYC)."]}}